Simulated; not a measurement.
{"formula": "CuBSeS", "space_group": "Cc", "property": "spin–orbit splittings at the band edges", "method": {"name": "r²SCAN with spin–orbit coupling", "program": "dft", "known_error": "In our tests on 11 semiconductors with no atom heavier than tellurium, r²SCAN's split-off energies were typically 5% under the measured ones (in Carrier and Wei, arXiv:cond-mat/0403409), while its gaps are usually too narrow, and its spin splittings have had only one test against measurement (Sakano et al., arXiv:1205.3005)."}, "notes": ["The bands, and so the gap, were made self-consistent with spin–orbit coupling, with no atom moved.", "Coordinates of k are in the reciprocal axes of the conventional cell.", "The remaining notes are on the crystal's structure and ground state.", "r²SCAN puts Cu's and Ag's filled d levels too high, so such a compound's gap is typically 0.6 to 1.1 eV too narrow, and can close."], "structure": {"cell": {"a": 7.272, "b": 7.271, "c": 5.847, "beta": 127.09}, "sites": [["Cu", "4a", 0, 0.1372, 0], ["B", "4a", 0.0228, 0.385, 0.5012], ["Se", "4a", 0.1649, 0.1478, 0.7501], ["S", "4a", 0.1161, 0.4019, 0.2517]], "relaxed_in": "r²SCAN", "starting_structure": "a calculated one from the Open Quantum Materials Database"}, "values": {"r²SCAN_gap_without_the_coupling_eV": 1.65, "r²SCAN_gap_with_the_coupling_eV": 1.64, "valence_top_at": "near k = (0, 0.02, 0)", "conduction_bottom_at": "Γ", "valence_spin_splitting_meV": 8, "valence_spin_splitting_coefficient_α_eV_Å": 0.23, "conduction_spin_splitting_meV": 0, "conduction_spin_splitting_coefficient_α_eV_Å": "under 0.05"}, "ground_state": {"method": "r²SCAN", "program": "dft", "energy_above_hull_meV_per_atom": 35, "magnetic_order": "none"}, "notes_on_the_results": {"notes": ["Without the coupling, neither edge is a threefold level that lies clear of the other bands, so no split-off energy is given.", "Spins at the valence edge: the band's two branches lie 8.2 meV apart. The edge lies 0.018 Å⁻¹ from Γ, where time reversal makes them meet, and 2.2 meV higher than the band there. Near Γ they part by 2αk, with a linear coefficient α of 0.23 eV Å roughly across [1 0 3] and next to nothing along it. The spins turn the opposite way to k as k goes round the point, in Dresselhaus's pattern. Their component along any one axis makes up at most 55% of their squared length, with each direction of k weighted by its splitting squared.", "Spins at the conduction edge: the band's two branches lie within 1 meV of each other. Near Γ they have no splitting that is linear in k, or one with a coefficient under 0.05 eV Å."]}, "run_times": {"this_property": ["r²SCAN+SOC single point with band energies (8 atoms, 75 k-points, with a search for the band edges): 75 s on 16 vCPUs (AMD EPYC)."]}}